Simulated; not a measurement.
{"formula": "SrMgAlSn2", "space_group": "I-4m2", "property": "orbital make-up of the electronic states", "method": {"name": "r²SCAN, with Löwdin's projections of the states", "program": "our DFT code", "known_error": "In our tests on 61 crystals, our DFT code and VASP agreed within 0.05 eV on a centre and 1 point on a share nine times in ten, but another choice of orbitals often changes a share by 10 to 60% of itself, and typically moves a centre by 0.1 eV, or by 0.3 for an early metal's d and 0.7 for a metal's p."}, "notes": ["Our DFT code projects the states on free atoms' orbitals, made orthogonal by Löwdin's method, and our own script averages over energy, so counts and shares are approximate.", "A shell's centre is the mean energy of the middle 80% of its filled states, over all its element's atoms, and its marks are the means around their 10% and 90% points. Its count includes its share of the bonds, so a formally empty shell has one too.", "Energies are from the Fermi level, and states are counted down to −17 eV. A shell may have gaps between its marks, so its centre is a mean and needn't be a level. Weight in a distant band can pull a mark far out, and the centre too.", "Densities of states are of both spins, and are converged to about 5%, except beside narrow peaks and in dips. Those at the Fermi level are averaged over about 0.1 eV, so beside a steep edge they take in its tail.", "The rest of the states lies in shells that aren't named, such as most elements' outer s, or in no orbital, as between the atoms. Most metals' empty p shells aren't projected on, so their neighbours' counts and shares take in part of that weight.", "The empty d shell of Sr is projected on for the shares, and not for the counts.", "The d shell of Sr is wide enough to take in part of the neighbours' states, so its weight at the Fermi level can be too high.", "These states are calculated without spin–orbit coupling, which would split Sn 5p."], "structure": {"cell": {"a": 4.535, "c": 13.18}, "sites": [["Sr", "2a", 0, 0, 0], ["Mg", "2c", 0, 0.5, 0.25], ["Al", "2d", 0, 0.5, 0.75], ["Sn", "4e", 0, 0, 0.3824]], "relaxed_in": "r²SCAN", "starting_structure": "a calculated one from the Alexandria database"}, "values": {"filled_shells": {"Al 3p": {"electrons_per_atom": 2.4, "centre_eV": -3.6, "lower_mark_eV": -8.2, "upper_mark_eV": -0.8}, "Sn 5s": {"electrons_per_atom": 1.6, "centre_eV": -7.41, "lower_mark_eV": -9.2, "upper_mark_eV": -2.2}, "Sn 5p": {"electrons_per_atom": 3.5, "centre_eV": -2.6, "lower_mark_eV": -5.5, "upper_mark_eV": -0.6}}, "states_at_the_fermi_level_per_eV_per_atom": 0.32, "mean_states_per_eV_per_atom_in_ranges_from_the_fermi_level": {"−1.5 to 0 eV": 0.36, "−0.3 to 0 eV": 0.36, "0 to 0.3 eV": 0.3, "0 to 1.5 eV": 0.39}, "shares_at_the_fermi_level_percent": {"Sn 5p": 54, "Sr 4d": 16, "Al 3p": 11, "Sn 5s": 8, "the rest": 12}, "states_at_the_fermi_level_per_eV_per_atom_of_its_element": {"Sr 4d": 0.25, "Al 3p": 0.17, "Sn 5s": 0.063, "Sn 5p": 0.43}}, "ground_state": {"method": "r²SCAN", "program": "our DFT code", "energy_above_hull_meV_per_atom": 62, "magnetic_order": "none"}, "notes_on_the_results": {"notes": ["Within 1.5 eV of the Fermi level the density of states, per eV and atom and averaged over about 0.1 eV, is highest (0.70) at the upper end of that range. Within 1.5 eV of the Fermi level it is lowest (0.19) at +0.45 eV."]}, "run_times": {"this_property": ["Our DFT code, r²SCAN single point with density of states, 2 runs (5 atoms, 8×8×8 k-mesh, 15×15×15 k-mesh for the density of states): 94 to 95 s each on 4 vCPUs (Intel Xeon).", "Of these, the runs added for the analysis of the shells (methods run: r²SCAN) used 6.3 vCPU-minutes.", "Of these, the runs added for the analysis of the Fermi level (methods run: r²SCAN) used 6.3 vCPU-minutes.", "A calculation may also rest on runs that weren't added for it."]}}